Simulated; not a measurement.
{"property": "formation energy and charge levels of a defect in a 2D semiconductor or insulator", "host": "monolayer h-BN (honeycomb)", "formula": "BN", "defect": "Zn on a site of N", "symbol": "Zn_N", "series": ["Atoms on a site of N, in monolayer h-BN, with what is put in changing", "Monolayers with Zn on the site of an anion, with the host changing"], "method": "Plane-wave PAW DFT in our DFT code, on a free-standing monolayer that repeats only in its plane, with no symmetry and no vibrations. r²SCAN+rVV10 made 71 rough relaxations in a cell of 50 sites at one k-point, from different sites, remade bonds, random moves and net spins, and from the lowest neutral shapes among 120 relaxations in a learned potential. The search had no starts from the learned potential PET-MAD. In 3,051 other cases its starts gave a neutral form over 0.1 eV (4% of a typical gap) below the other first starts' in 1.0%, and such a form of another defect in 2.4%. That test covered only neutral states. r²SCAN+rVV10 relaxed the lowest few at each charge in the main cell of 162 sites at Γ, and HSE06, which has no dispersion here, relaxed the lowest few of those, and each charge's shape at the next. r²SCAN+rVV10 also tried HSE06's lowest. rev-vdW-DF2 relaxed only r²SCAN+rVV10's lowest, or failing that HSE06's. Each of these three functionals has its own lattice, which is held. Forces were brought under 0.025 eV/Å. The charges from −2 to +2 were tried. The screened hybrid is a single point on HSE06's structure. It is r²SCAN with a share of exact exchange that follows the sheet's calculated screening, from 18% at short range to 100% at long range. Spin–orbit coupling is only in the values that name it, which are single points with any moment along the normal. Each listed charge's lowest state in the main cell was tested by our DFT code's search for lower electronic states. A charged cell is corrected to a lone defect by our own form of the dielectric-slab correction (after Komsa and others, Phys. Rev. X 4, 031044), with r²SCAN+rVV10's static polarisabilities and the far atoms' potentials.", "lab_check_and_known_error": "This kind missed its lab check for levels, sites and ionisation energies, and passed it for the type of doping. The levels were measured by tunnelling in Mo and W dichalcogenides on substrates, while these sheets are free, and are themselves uncertain by 0.1 to 0.35 eV. With spin–orbit shifts added, HSE06's one-electron levels missed 21 measured depths by 0.30 eV on average (14% of the gap, against a mark of 10%), mostly by being shallower, and ordered 87% of clearly different pairs rightly. Its charge transition levels missed 12 by 0.29 eV (15%), the screened hybrid's by 0.27 (14%), and both ordered only 55% rightly. HSE06 had the measured type of doping in 24 of 26 cases, and the site, shape or spin in 10 of 14, some of them measured on thicker crystals, and two hosts' ionisation energies missed by 3% on average. Before doubtful measurements were set aside those were 25 of 29, 10 of 15 and, for three hosts, 6%. No formation energy was checked against a measurement. In r²SCAN+rVV10, and mostly in Mo and W dichalcogenides, a cell about twice as large moved formation energies and levels by 0.02 eV on average (under 1% of the mean energy or gap), though a shallow carrier's can move by 0.2. In that functional VASP repeated 49 formation energies to 0.02 eV on average (0.7% of their mean size), and 99 levels to under 0.01 eV (0.3% of the gap). In 59 cases from across this kind, a search with three times the starts found an HSE06 state that was over 0.1 eV lower (4% of a typical gap) at 10 of 195 charges, by up to 0.85 eV, though at none in a Mo or W dichalcogenide.", "definitions": "A defect counts as named while its guests stay near their sites and no other atom leaves its own by most of a bond. Other defects of the same atoms, such as swaps, weren't searched in full. Charge transition levels are thermodynamic, between the lowest shapes and spins found at each charge, and include the weakly screened energy of charging a sheet in vacuum. Of the band gaps, only the screened hybrid's and G₀W₀'s have that energy too, so a level just beyond another method's edge (a negative depth) can be inside a free sheet's gap. The screened hybrid's depths can be a few tenths of an eV too large, as its gap is mostly wider than G₀W₀'s and lacks spin–orbit coupling. A substrate or a dielectric would narrow the gap, and make donors and acceptors shallower. A carrier spreads over the cell if its mean weight on the outer half of the atoms is over 60% of that on all. A charge that is only such a carrier isn't counted, and a method that doesn't hold a charge has no value for its levels. A defect that is positive at mid-gap acts as a donor, and one that is negative as an acceptor, while a neutral one may still be a deep trap. There two charges are given where a level lies within 0.1 eV, and a neutral defect's spread carrier counts as given up. The screening length is 2π times the in-plane polarisability. One-electron levels are Kohn–Sham eigenvalues above that method's valence band, aligned by the far atoms with no charge correction. They're among the ten bands on either side of the last filled one, less those that spread over the cell. Without spin or spin–orbit coupling each holds two electrons. HSE06's solid reservoirs have r²SCAN+rVV10's cells, which are scaled to its own minimum unless they hold layers, chains or molecules. In a limit that is rich in one of the host's elements, the monolayer sets the other's, and no further compound is considered. A method in which the monolayer is unstable against its elements has no such limits. Heights count from the bent sheet, and nearest atoms are in Å from the defect's middle, with z along the normal. Moments are Hirshfeld's. A small v is a vacancy.", "notes": ["The bottom of this sheet's conduction band is a weakly bound state near the vacuum level, so depths from it are less sure.", "At the charge +2, r²SCAN+rVV10 didn't hold a further hole at the defect.", "At the charge +1 the atoms ended in HSE06 as another defect than when neutral, or didn't settle, so the levels and the stable charges leave it out.", "At the charge -2, r²SCAN+rVV10 didn't hold a further electron at the defect."], "host_values": {"lattice_constants_Å": {"HSE06": [2.495], "r²SCAN+rVV10": [2.499], "rev-vdW-DF2": [2.509]}, "bonds_in_HSE06_Å": {"B–N": [1.44]}, "band_gap_eV": {"HSE06": 5.67, "screened hybrid": 7.72, "r²SCAN+rVV10": 5.21, "rev-vdW-DF2": 4.36, "r²SCAN+rVV10 with spin–orbit coupling": 5.21, "G₀W₀ from r²SCAN, on HSE06's structure": 7.34}, "valence_band_from_the_vacuum_eV": {"HSE06": -6.57, "screened hybrid": -7.85, "r²SCAN+rVV10": -6.04, "rev-vdW-DF2": -5.97, "r²SCAN+rVV10 with spin–orbit coupling": -6.04}, "static_screening_length_in_r²SCAN+rVV10_Å": 8.6, "formation_energy_eV_per_formula_unit": {"HSE06": -2.67, "r²SCAN+rVV10": -2.69, "rev-vdW-DF2": -2.55}}, "formation_energy_when_neutral_eV": {"from hcp Zn and N₂ gas": {"HSE06": 8.88, "r²SCAN+rVV10": 9.1, "rev-vdW-DF2": 8.43}, "on the two limits": "They are lower bounds, since a guest's own compounds with the host's elements may form first, which can raise them by several eV.", "B-rich, with Zn from hcp Zn": {"HSE06": 6.21, "r²SCAN+rVV10": 6.42, "rev-vdW-DF2": 5.88}, "N-rich, with Zn from hcp Zn": {"HSE06": 8.88, "r²SCAN+rVV10": 9.1, "rev-vdW-DF2": 8.43}}, "charge_with_the_Fermi_level_at_mid_gap": {}, "charges_stable_within_the_gap": {"HSE06": [0, -1], "screened hybrid": [0, -1]}, "charge_transition_levels": [{"transition": "(0/-1)", "from_the_vacuum_eV": {"HSE06": -1.84, "screened hybrid": -1.7, "r²SCAN+rVV10": -1.84, "rev-vdW-DF2": -2.25, "r²SCAN+rVV10 with spin–orbit coupling": -1.84}, "above_the_valence_band_eV": {"HSE06": 4.73, "screened hybrid": 6.14, "r²SCAN+rVV10": 4.2, "rev-vdW-DF2": 3.72, "r²SCAN+rVV10 with spin–orbit coupling": 4.2}, "below_the_conduction_band_eV": {"HSE06": 0.94, "screened hybrid": 1.58, "r²SCAN+rVV10": 1.01, "rev-vdW-DF2": 0.64, "r²SCAN+rVV10 with spin–orbit coupling": 1.01}}], "agreement_of_the_methods": "HSE06, r²SCAN+rVV10 and rev-vdW-DF2 agree on the sign of the formation energy from the elements, and span 0.67 eV, or 7% of the largest. From the vacuum, the 4 functionals' (0/-1) levels span 0.55 eV, or 10% of HSE06's gap.", "states": [{"charge": 0, "method": "HSE06", "net_spin_μB": 1, "structure": "One Zn lies 2.54 Å along the normal and 0.42 Å sideways from a site of N, with 1 B at 2.27 Å. From it, that site's other neighbours are 2 B at 3.20 Å. Around a taken site of N, B–B has closed from 2.50 to 2.10 Å. The sheet bends by 0.3 Å across the cell.", "largest_moments_μB": ["Zn 0.53", "B 0.24", "B 0.05", "B 0.05"], "Bader_charges_e": ["Zn +0.08"], "one_electron_levels_in_the_gap_eV": {"HSE06": ["0.26: up, filled, 39% on Zn, 34% on N, 27% on B", "2.67: up, filled, 50% on Zn, 40% on B, 9% on N", "4.73: up, empty, 58% on B, 22% on Zn, 20% on N", "5.56: up, empty, 52% on Zn, 26% on B, 22% on N", "0.69: down, filled, 46% on Zn, 31% on B, 23% on N", "4.33: down, empty, 49% on B, 40% on Zn, 11% on N", "5.04: down, empty, 49% on B, 33% on Zn, 18% on N"], "r²SCAN+rVV10 with spin–orbit coupling": ["0.15: filled", "0.49: filled", "2.33: filled", "3.70: empty", "3.90: empty", "4.23: empty", "4.83: empty", "5.05 (×2): empty"]}, "nearest_atoms": ["Zn 0.18 0.11 2.71", "B -0.29 -1.38 -0.08", "B -1.34 0.44 -0.08", "B 1.14 0.66 0.74", "N -1.35 1.92 -0.04", "N 0.99 -2.13 -0.04", "N -2.67 -0.14 -0.03", "N -1.45 -2.24 -0.03", "N 2.32 -0.08 0.37", "N 1.09 2.05 0.37", "B 2.28 -1.49 0.12", "B -0.15 2.72 0.12", "B -2.72 -1.57 -0.02"]}, {"charge": -1, "method": "HSE06", "net_spin_μB": 0, "structure": "One Zn lies 2.80 Å from the sheet's middle plane, leaning from its nearest atom, with 1 B at 2.47 Å. A site of N is empty, and around it B–B is 1.93 and 2.39 (×2) Å, against 2.50 Å in the perfect sheet. Of the host's atoms, these have drawn together: B–B from 2.50 to 1.93 Å. The sheet bends by 0.4 Å across the cell.", "Bader_charges_e": ["Zn -0.13"], "one_electron_levels_in_the_gap_eV": {"HSE06": ["0.44: filled, 86% on N, 14% on B", "1.41: filled, 59% on Zn, 23% on B, 18% on N", "3.84: filled, 54% on B, 35% on Zn, 11% on N"], "r²SCAN+rVV10 with spin–orbit coupling": ["0.44 (×2): filled", "1.13 (×2): filled", "3.49 (×2): filled", "5.10 (×2): empty"]}, "charge_correction_eV": 1.02, "nearest_atoms": ["Zn 0.20 0.12 2.91", "B -0.32 -1.30 -0.17", "B -1.28 0.37 -0.17", "B 0.97 0.56 0.60", "N -1.36 1.91 -0.22", "N 0.97 -2.13 -0.22", "N -2.65 -0.15 0.13", "N -1.45 -2.22 0.13", "N 1.03 2.01 0.31", "N 2.25 -0.11 0.31", "B 2.24 -1.51 0.00", "B -0.19 2.70 0.00", "B -2.71 -1.57 0.21"], "next_states_found": [{"higher_by_eV": {"HSE06": 0.26}, "net_spin_μB": 0, "structure": "One Zn lies 1.88 Å along the normal and 0.08 Å sideways from a site of N, with 3 B at 2.11 and 2.26 (×2) Å. Of the host's atoms, these have drawn together: B–B from 2.50 to 1.92 Å. The sheet bends by 0.8 Å across the cell."}, {"higher_by_eV": {"HSE06": 0.4}, "net_spin_μB": 2, "structure": "One Zn lies 2.22 Å along the normal from a site of N, with 1 B at 2.14 Å. From it, that site's other neighbours are 2 B at 2.71 Å. Of the host's atoms, these have drawn together: B–B from 2.50 to 1.89 Å. The sheet bends by 0.5 Å across the cell."}]}], "run_times": ["r²SCAN+rVV10 single point in our DFT code (50 atoms): 9 s on 4 vCPUs (AMD EPYC).", "r²SCAN+rVV10 rough relaxations of the search, up to eight in turn, in our DFT code, 18 runs (50 atoms): 50 to 4,629 s each on 4 vCPUs (AMD EPYC 9755).", "relaxations with a learned potential, and not DFT (50 atoms): 11 s on one shared H100.", "r²SCAN+rVV10 single point in our DFT code, 5 runs (162 atoms): 28 to 140 s each on 16 vCPUs (AMD EPYC, AMD EPYC 9755, Intel Xeon 6975P-C).", "r²SCAN+rVV10 relaxation in our DFT code, 11 runs (162 atoms): 182 to 5,752 s each on 16 vCPUs (AMD EPYC 9755, Intel Xeon 6975P-C, Intel Xeon Platinum 8375C).", "HSE06 single point in our DFT code (162 atoms): 16 s on one H200.", "HSE06 relaxation in our DFT code, 11 runs (162 atoms): 16 to 60 s each on one H100.", "HSE06 search for a lower electronic state in our DFT code, 3 runs (162 atoms): 28 to 35 s each on one H100.", "r²SCAN+rVV10 search for a lower electronic state in our DFT code, 3 runs (162 atoms): 183 to 282 s each on 16 vCPUs (AMD EPYC 9755, Intel Xeon 6975P-C).", "screened hybrid single point in our DFT code (162 atoms): 33 s on one H200.", "screened hybrid single point with a search for a lower electronic state in our DFT code, 3 runs (162 atoms): 39 to 88 s each on one H100.", "rev-vdW-DF2 single point in our DFT code (162 atoms): 27 s on 16 vCPUs (AMD EPYC).", "rev-vdW-DF2 relaxation with a search for a lower electronic state in our DFT code, 3 runs (162 atoms): 159 to 475 s each on 16 vCPUs (AMD EPYC 9755).", "r²SCAN+rVV10 spin–orbit single point in our DFT code (162 atoms): 14 s on one H200.", "r²SCAN+rVV10 spin–orbit single point with a search for a lower electronic state in our DFT code, 3 runs (162 atoms): 19 to 25 s each on one H100."]}